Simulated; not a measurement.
{"formula": "EuZnCl4", "space_group": "I4_1/a", "property": "relaxed structure and formation energy", "method": {"name": "r²SCAN+rVV10", "program": "dft"}, "notes": ["A learned potential took the relaxation's first steps, and DFT finished it. No distortion of lower symmetry was looked for, except any that an order of spins or orbitals brings, so the crystal may be unstable against one.", "The hull is built from a list of measured and predicted phases of these elements, in the same method. Most of those were relaxed by a learned potential and then loosely by DFT, which in a few left the potential's cell as it was.", "r²SCAN can make the volume of a compound of divalent Eu 5% too small.", "r²SCAN+rVV10 can choose the wrong magnetic order, or give one to a crystal that really has none."], "caution": "Some of these results are doubtful; see the notes after them.", "structure": {"origin_choice": 2, "cell": {"a": 6.442, "c": 14.126}, "sites": [["Eu", "4a", 0, 0.25, 0.125], ["Zn", "4b", 0, 0.25, 0.625], ["Cl", "16f", 0.1592, 0.0092, 0.2923]], "relaxed_in": "r²SCAN+rVV10", "before_relaxation": {"source": "a calculated one, made by putting other elements into a structure from the Materials Project or the Crystallography Open Database and relaxing it with the learned potential PET-OMat", "space_group": "I4_1/a", "origin_choice": 2, "cell": {"a": 6.532, "c": 14.477}, "sites": [["Eu", "4a", 0, 0.25, 0.125], ["Zn", "4b", 0, 0.25, 0.625], ["Cl", "16f", 0.158, 0.0122, 0.2948]]}}, "values": {"formation_energy_eV_per_atom": -2.137, "energy_above_hull_meV_per_atom": 9, "cohesive_energy_eV_per_atom": 3.69, "band_gap_eV": 1.22, "gap_is_direct": false, "least_direct_gap_eV": 1.24, "density_g_per_cm3": 4.07, "volume_Å3_per_atom": 24.43, "magnetic_order": "ferromagnetic", "kind_of_order_is_decided_in_this_method": false, "net_moment_μB_per_formula_unit": 7.0, "dimensions_of_bonding": 3, "is_polar": false, "nearest_neighbours_Å": {"Zn–Cl": 2.28, "Eu–Cl": 2.93}, "neighbours": {"Eu": "8 Cl (4 at 2.93 and 4 at 3.01 Å) [EuCl₈ triangular dodecahedron]", "Zn": "4 Cl at 2.28 Å [ZnCl₄ tetrahedron, angles 105 to 118°]", "Cl": "1 Zn at 2.28 Å and 2 Eu at 2.93 and 3.01 Å"}, "lowest_mixture_of_other_formulas": [{"formula": "Eu6Cl13", "space_group": "C2/c", "share_of_atoms": 0.528, "formation_energy_eV_per_atom": -2.831, "structure_is_by_analogy": true}, {"formula": "ZnCl2", "space_group": "P4_2/nmc", "share_of_atoms": 0.458, "formation_energy_eV_per_atom": -1.424, "structure_is_from": "the Materials Project"}, {"formula": "Zn", "share_of_atoms": 0.014}], "energy_above_that_mixture_meV_per_atom": 9}, "notes_on_the_results": {"notes": ["The lowest orders that were compared lie within 1 meV per magnetic atom of each other, so in this method the crystal would order only below about 10 K, if at all, unless other pairs of spins couple more strongly.", "Through its 8 Cl, Eu shares edges with 4 Eu, and corners with 8 Zn. Through its 4 Cl, Zn shares corners with 8 Eu.", "The formation energy is relative to distorted bcc Eu (antiferromagnetic in r²SCAN+rVV10), hcp Zn and Cl₂ molecules.", "Another structure of this formula, one built by analogy with a form of BaZnCl₄, in space group Pnna, lies 5 meV per atom above the crystal, which counts as a tie, and its volume is about 2% larger.", "The relaxed crystal is itself among the listed phases, one built by analogy with a form of SrZnCl₄.", "The magnetic order is undecided, since the lowest states are too close to rank with confidence.", "The band gap is indirect, from the zone-boundary point k = (0, 0, 1) to Γ. Both edges of the gap belong to the majority spin. The least direct gap within one spin lies at Γ. r²SCAN puts europium's filled 4f states too high, so the real gap may be much wider than r²SCAN's. Here k is in the reciprocal axes of the conventional cell."], "on_the_method": {"known_error": "On compounds with a large volume per atom in our tests, it missed measured formation enthalpies by 0.06 eV per atom and volumes by 1.7% on average. Its competing phases and elements may have used any of our builds. Put on one zero, their energies agreed within 0.13 meV per atom in nine of ten, but about one magnetic run in fifty ended in another state."}}, "run_times": {"relaxation_and_ground_state": ["r²SCAN+rVV10 single point, 5 runs (12 atoms, spin-polarised): from 9 s (3×3×3 k-mesh, light settings) to 17 s (32 k-points) on 4 vCPUs (Intel Xeon), summing to 60 s.", "r²SCAN+rVV10 single point, 6 runs (spin-polarised): from 7 s (24 atoms, 16 k-points, light settings) to 27 s (12 atoms, 128 k-points) on 16 vCPUs, summing to 1.7 min.", "r²SCAN+rVV10 relaxation (12 atoms, 32 k-points, spin-polarised, 5 steps): 12 s on 16 vCPUs (Intel Xeon).", "r²SCAN+rVV10 single point with band energies, 2 runs (12 atoms, 128 k-points, spin-polarised): 12 s (bands at 21 k-points) and 23 s (bands at 49 k-points) on 16 vCPUs (Intel Xeon).", "Together these used 43 vCPU-minutes."]}}